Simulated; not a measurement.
{"subject": "A step of wet etching: the Zr–N bond of ZrF₃–NH₂, attacked in water by H₃O⁺ (hydrolysis), with 3 further water molecules", "context": "The cluster is a free molecule that stands for one site of the oxidised surface of a nitride of Zr, with no lattice to hold it. A metal starts with at most four neighbours here, fewer than it has in many solids, and so may react far more easily than its film. Its levels include its uptake of water, which is taken to be fast, so they aren't like for like with a nonmetal's. It can take up only the case's own few waters, which it shares with any second metal, so it may still have too few. The etchant is met in acid baths. Clusters and etchants are crossed systematically, so this needn't be a workable etch, and one step's rate isn't a film's etch rate.", "cluster_smiles": "[F][Zr:1]([F])([F])[NH2:2]", "etchant_smiles": "[OH3+:3]", "numbered_atoms": "1 is the centre, 2 leaves it, and 3 or an atom like it attacks. Protons on N, O, S and halogens are free to move, so the names are of the starting forms.", "total_charge": 1, "method": {"search": "A learned potential (OrbMol-v2), with a correction for the solvent that we fitted to DFT, searched at random for the complexes, intermediates and saddles, with protons passing directly or by way of the other molecules. It kept only paths on which the named etchant breaks the named bond, though a water may bind the centre too, and which leave the cluster's other bonds whole. So an attack by another of the molecules, on another bond or on a capping group may be faster. Most of that search ran on a quicker network that we taught to copy the potential, which then refined the lowest. A second search tried more of the waters on each metal, and other ways of sharing them and their protons, at the minima and saddles of the likelier paths, and a third did so again at those that then seemed to decide the barrier. DFT converged those that seemed clearly lower, and ωB97M-V chose among them. B3LYP-D4 binds each of a metal's ligands about 10 kJ/mol more weakly than ωB97M-V. That, and its liking for H₃O⁺, were then allowed for in choosing those forms, the paths and the side wells. All structures are closed shells, so no path by way of radicals, or of the solid's own electrons and holes, was searched.", "structures_and_vibrations": "B3LYP-D4 in PySCF, in a C-PCM continuum of water with SMD's radii (but at least 2 Å for metals), then converged the lowest candidates, followed each saddle downhill to both its ends by relaxations in short steps, and gave the vibrations, by differences of its forces. Its basis is def2-SVP on H to F, and def2-TZVP on heavier atoms without the main groups' f functions, with diffuse functions on N, chalcogens and halogens. Every structure, vibration and energy here is from DFT or beyond. ", "energies": "Final energies are single points by PySCF, in the def2-TZVPD basis with density fitting, in SMD's continuum of water at 25 °C, with SMD18's radii for Br and I and at least 2 Å for each metal. Elements past Kr have def2's scalar-relativistic core potentials, and there is no other relativity, no spin–orbit coupling and no counterpoise correction. The second continuum is C-PCM, with 1.2 times the van der Waals radii (1.32 Å for H, and at least 2.4 Å for metals) and no surface tensions. The values in a vacuum are on the same structures. There most ions with two or more negative charges don't bind their last electrons, which only the basis holds in. CCSD(T) is a composite estimate of its basis limit in a vacuum, with ωB97M-V's solvation energy added: Hartree–Fock in quadruple zeta, MP2's correlation extrapolated from triple and quadruple zeta (both by PySCF), and Psi4's DLPNO-CCSD(T) less its local MP2 in triple zeta, with its normal cut-offs, but for a tight one on pairs and looser ones on triples. The bases are jun-cc-pV(n+d)Z for H, B to F and Al to Cl, cc-pwCVnZ for the d block, and aug-cc-pwCVnZ less its highest diffuse shell for the heavier p block, with core potentials from Cu on. The d block's outer cores and the heavier p block's d shells are correlated, and other cores are frozen. On 14 small reactions of ours, the local approximation was 0.014 eV (0.6% of their mean size) from canonical CCSD(T) on average, and at most 0.04 eV (3%), and bound every complex a little too weakly.", "charges_and_bond_orders": "Charges, Wiberg's bond orders (both in intrinsic atomic orbitals) and frontier levels are ωB97M-V's in SMD. Atoms are numbered by their lines in that point's own structure, and angles are in degrees.", "free_energies": "A free energy adds to each method's energy the zero-point and thermal terms of a rigid rotor and harmonic oscillator, with Grimme's free-rotor entropy for soft modes, at 1 mol/L. Each state is the lowest arrangement that was found for it, with no symmetry number or entropy of conformers, so values are for one bond. Changes of conformer and of hydrogen bonds, the moves of protons away from an intermediate's centre or within the reactants' and products' complexes, and a metal's uptake of water are all taken to be fast.", "barriers_and_rates": "The barrier is the largest rise in free energy along the path, from the separate reactants, their complex, or any intermediate that is reached before that rise's top. B3LYP-D4, with estimated thermal terms, judges which minima off the path are so reached. But where such a minimum seemed deep enough to raise the barrier, and its way in lay within about 30 kJ/mol of that top, ωB97M-V at 25 °C settles it for all methods. Every method's barrier is along the path that is lowest by ωB97M-V, which needn't be its own lowest. Rates are Eyring's, with no tunnelling or recrossing. The continuum is that of pure water at 25 °C at every temperature, which is a rough stand-in for a hot or concentrated bath, and its own entropy is counted in the energy. Bringing molecules together costs a gas's entropy here, so a barrier from the separate reactants probably grows too fast with temperature, by roughly 15 kJ/mol in 100 K, and these rates give no reliable activation energy."}, "known_errors": "These calculations missed their check against measurements, in every method. On 31 measured rates of molecules in water, ωB97M-V's barriers are 13 kJ/mol (17%) off on average, which is over a hundredfold in rate. It orders 49 of 53 clearly different pairs of molecules' rates rightly, but its differences are about as far off as the measured ones are large. Against 19 etch rates of Si, Ge and their compounds, each taken as one site's barrier, it's 27 kJ/mol (30%) off, and orders only 16 of 21 clear pairs rightly, so it doesn't predict selectivities. Its 22 activation energies are 30 kJ/mol (51%) too low on average. No molecule tested an oxidation, fluoride's attack on Si, or any bond of Si or Ge but Si–O, and nothing tested HfO₂, ZrO₂, a low-k film or any III–V compound but AlN. For metals, ωB97M-V's barriers are 15 kJ/mol (29%) too low on average for eight exchanges on dissolved Al and Ga. Against nine etch rates of metals' oxides they are 44 (54%) too low, and order only 8 of 14 clear pairs rightly. Water's own path also runs in such a bath, so a barrier above water's doesn't mean that this etchant slows the step. In our own tests, three new searches in place of the one, with an earlier and less thorough way of following them up, moved 102 barriers by 4 kJ/mol (6%) on average, 13 of them by over 10, and by at most 26. Converging and vibrating the structures again in a triple-zeta basis on every atom moved 21 smaller cases' barriers by 1.2 kJ/mol (1.4%) on average, and by at most 4. The forces leave out the grid's response. Adding it, on a finer grid, moved 34 structures' free energies by 0.3 kJ/mol on average (0.4% of a typical barrier), and by at most 3.", "separate_reactants": {"about": "The zero of every level is the cluster alone at 1 mol/L, and the etchant together with its waters at 1 mol/L, each in the continuum. Its metal has taken up no more water there, so the other levels include any that it then binds.", "cluster": {"centre": "Zr2", "centre's_charge": 2.0, "centre's_neighbours": [{"atoms": "Zr2–N1", "group": "NH₂, which leaves", "length_ang": 2.019, "bond_order": 1.03, "charge": -0.97, "hydrogen_bonds_accepted": 0}, {"atoms": "Zr2–F3", "group": "F", "length_ang": 1.951, "bond_order": 0.75, "charge": -0.55, "hydrogen_bonds_accepted": 0, "angle_from_the_leaving_atom": 108}, {"atoms": "Zr2–F4", "group": "F", "length_ang": 1.948, "bond_order": 0.76, "charge": -0.55, "hydrogen_bonds_accepted": 0, "angle_from_the_leaving_atom": 109}, {"atoms": "Zr2–F5", "group": "F", "length_ang": 1.958, "bond_order": 0.73, "charge": -0.56, "hydrogen_bonds_accepted": 0, "angle_from_the_leaving_atom": 107}], "highest_filled_eV": -9.881, "lowest_empty_eV": 0.636}, "etchant_with_its_waters": {"molecules": "H₃O⁺ + 3 H₂O", "highest_filled_eV": -12.24, "imaginary_modes_counted_as_real_per_cm": ["30i"]}}, "mechanism": "hydrolysis, in which the metal's uptake of water isn't counted as a step of its own", "lowest_path_found": [{"point": "the reactants' complex", "molecules": "ZrH₉NO₃F₃⁺ + H₂O", "free_energy_at_25_C_kJ_per_mol": {"ωB97M-V": -158.0, "PBE0-D3(BJ)": -132.1, "r²SCAN-D4": -151.4, "LC-ωPBE-D3(BJ)": -149.6, "CCSD(T)": -159.9, "ωB97M-V in C-PCM": -183.3}, "energy_without_thermal_terms_by_ωB97M-V_kJ_per_mol": -242.4, "centre": "Zr2", "centre's_charge": 1.89, "centre's_neighbours": [{"atoms": "Zr2–N5", "group": "NH₃, which leaves", "length_ang": 2.341, "bond_order": 0.41, "charge": -0.77, "hydrogen_bonds_accepted": 0}, {"atoms": "Zr2–F1", "group": "F", "length_ang": 1.977, "bond_order": 0.7, "charge": -0.57, "hydrogen_bonds_accepted": 0, "angle_from_the_leaving_atom": 77}, {"atoms": "Zr2–F3", "group": "F", "length_ang": 1.98, "bond_order": 0.69, "charge": -0.57, "hydrogen_bonds_accepted": 0, "angle_from_the_leaving_atom": 77}, {"atoms": "Zr2–F4", "group": "F", "length_ang": 1.977, "bond_order": 0.69, "charge": -0.57, "hydrogen_bonds_accepted": 0, "angle_from_the_leaving_atom": 78}, {"atoms": "Zr2–O6", "group": "OH₂", "length_ang": 2.31, "bond_order": 0.33, "charge": -0.71, "hydrogen_bonds_accepted": 0, "angle_from_the_leaving_atom": 139}, {"atoms": "Zr2–O7", "group": "OH₂", "length_ang": 2.335, "bond_order": 0.3, "charge": -0.7, "hydrogen_bonds_accepted": 0, "angle_from_the_leaving_atom": 133}, {"atoms": "Zr2–O8", "group": "OH₂", "length_ang": 2.303, "bond_order": 0.33, "charge": -0.71, "hydrogen_bonds_accepted": 0, "angle_from_the_leaving_atom": 130}]}, {"point": "saddle 1", "what": "Between the two ends of its descents, Zr2–N5 breaks and H17 moves from O8 to N5.", "unstable_mode_per_cm": "153i", "that_mode_mostly_changes": ["N5–H17"], "free_energy_at_25_C_kJ_per_mol": {"ωB97M-V": -115.5, "PBE0-D3(BJ)": -80.5, "r²SCAN-D4": -105.5, "LC-ωPBE-D3(BJ)": -101.4, "CCSD(T)": -113.5, "ωB97M-V in C-PCM": -145.5}, "energy_without_thermal_terms_by_ωB97M-V_kJ_per_mol": -192.8, "centre": "Zr2", "centre's_charge": 1.88, "centre's_neighbours": [{"atoms": "Zr2–N5", "group": "NH₃, which leaves", "length_ang": 3.029, "bond_order": 0.13, "charge": -0.85, "hydrogen_bonds_accepted": 0}, {"atoms": "Zr2–F1", "group": "F", "length_ang": 1.976, "bond_order": 0.69, "charge": -0.57, "hydrogen_bonds_accepted": 0, "angle_from_the_leaving_atom": 70}, {"atoms": "Zr2–F3", "group": "F", "length_ang": 1.963, "bond_order": 0.73, "charge": -0.55, "hydrogen_bonds_accepted": 0, "angle_from_the_leaving_atom": 150}, {"atoms": "Zr2–F4", "group": "F", "length_ang": 1.979, "bond_order": 0.68, "charge": -0.57, "hydrogen_bonds_accepted": 0, "angle_from_the_leaving_atom": 69}, {"atoms": "Zr2–O6", "group": "OH₂", "length_ang": 2.359, "bond_order": 0.29, "charge": -0.7, "hydrogen_bonds_accepted": 0, "angle_from_the_leaving_atom": 122}, {"atoms": "Zr2–O7", "group": "OH₂", "length_ang": 2.384, "bond_order": 0.28, "charge": -0.7, "hydrogen_bonds_accepted": 0, "angle_from_the_leaving_atom": 128}, {"atoms": "Zr2–O8", "group": "OH₂", "length_ang": 2.294, "bond_order": 0.33, "charge": -0.7, "hydrogen_bonds_accepted": 0, "angle_from_the_leaving_atom": 64}, {"atoms": "Zr2–O9", "group": "OH₂", "length_ang": 2.321, "bond_order": 0.33, "charge": -0.68, "hydrogen_bonds_accepted": 0, "angle_from_the_leaving_atom": 70}], "other_changing_bonds": [{"atoms": "N5–H17", "length_ang": 2.179, "bond_order": 0.03}]}, {"point": "the products' complex", "molecules": "ZrH₅O₃F₃ + NH₄⁺ + H₂O", "free_energy_at_25_C_kJ_per_mol": {"ωB97M-V": -171.0, "PBE0-D3(BJ)": -153.8, "r²SCAN-D4": -167.4, "LC-ωPBE-D3(BJ)": -168.7, "CCSD(T)": -174.5, "ωB97M-V in C-PCM": -202.5}, "energy_without_thermal_terms_by_ωB97M-V_kJ_per_mol": -240.9, "centre": "Zr2", "centre's_charge": 1.87, "centre's_neighbours": [{"atoms": "Zr2–N5", "group": "NH₄, which leaves", "length_ang": 3.989, "bond_order": 0, "charge": -0.61, "hydrogen_bonds_accepted": 0}, {"atoms": "Zr2–F1", "group": "F", "length_ang": 1.98, "bond_order": 0.7, "charge": -0.57, "hydrogen_bonds_accepted": 0}, {"atoms": "Zr2–F3", "group": "F", "length_ang": 1.989, "bond_order": 0.67, "charge": -0.59, "hydrogen_bonds_accepted": 0}, {"atoms": "Zr2–F4", "group": "F", "length_ang": 1.991, "bond_order": 0.66, "charge": -0.59, "hydrogen_bonds_accepted": 0}, {"atoms": "Zr2–O6", "group": "OH₂", "length_ang": 2.27, "bond_order": 0.34, "charge": -0.72, "hydrogen_bonds_accepted": 0}, {"atoms": "Zr2–O7", "group": "OH₂", "length_ang": 2.336, "bond_order": 0.28, "charge": -0.71, "hydrogen_bonds_accepted": 0}, {"atoms": "Zr2–O8", "group": "OH", "length_ang": 2.003, "bond_order": 0.81, "charge": -0.82, "hydrogen_bonds_accepted": 1}]}], "barrier": {"at_25_C_kJ_per_mol": {"ωB97M-V": 42.5, "PBE0-D3(BJ)": 51.7, "r²SCAN-D4": 46.0, "LC-ωPBE-D3(BJ)": 48.2, "CCSD(T)": 46.4, "ωB97M-V in C-PCM": 37.9}, "range_over_the_methods_kJ_per_mol": 13.8, "that_range_as_percent_of_ωB97M-V's_barrier": 32, "by_ωB97M-V_it_runs": "from the reactants' complex to saddle 1", "its_parts_by_ωB97M-V_kJ_per_mol": {"energy_in_a_vacuum": 41.7, "the_continuum": 7.8, "zero_point_energy": -5.4, "thermal_enthalpy": 1.2, "minus_T_times_entropy": -2.9}, "the_same_rise_by_the_structures'_B3LYP-D4_kJ_per_mol": 56.0}, "rates": [{"celsius": 25, "barrier_by_ωB97M-V_kJ_per_mol": 42.5, "log10_of_the_rate_per_second_with_1_mol_per_L_of_etchant": {"ωB97M-V": 5.3, "PBE0-D3(BJ)": 3.7, "r²SCAN-D4": 4.7, "LC-ωPBE-D3(BJ)": 4.4, "CCSD(T)": 4.7, "ωB97M-V in C-PCM": 6.2}}, {"celsius": 80, "barrier_by_ωB97M-V_kJ_per_mol": 42.1, "log10_of_the_rate_per_second_with_1_mol_per_L_of_etchant": {"ωB97M-V": 6.6, "PBE0-D3(BJ)": 5.3, "r²SCAN-D4": 6.1, "LC-ωPBE-D3(BJ)": 5.8, "CCSD(T)": 6.1, "ωB97M-V in C-PCM": 7.3}}, {"celsius": 160, "barrier_by_ωB97M-V_kJ_per_mol": 41.5, "log10_of_the_rate_per_second_with_1_mol_per_L_of_etchant": {"ωB97M-V": 7.9, "PBE0-D3(BJ)": 6.8, "r²SCAN-D4": 7.5, "LC-ωPBE-D3(BJ)": 7.3, "CCSD(T)": 7.5, "ωB97M-V in C-PCM": 8.5}}], "net_reaction": {"about": "That bond's reaction with the neutral reagent, between separate molecules in the continuum with no explicit water, each at 1 mol/L but for water, which is pure. Against eight measured equilibria, ωB97M-V's net reactions are 28 kJ/mol (109%) too favourable for the four in which HF replaces a borate's OH, and 6 (47%) off on average for the rest.", "smiles": "O + [NH2][Zr]([F])([F])[F] >> N + [OH][Zr]([F])([F])[F]", "free_energy_at_25_C_kJ_per_mol": {"ωB97M-V": -72.9, "PBE0-D3(BJ)": -69.6, "r²SCAN-D4": -74.2, "LC-ωPBE-D3(BJ)": -74.1, "CCSD(T)": -72.3, "ωB97M-V in C-PCM": -71.2}, "energy_without_thermal_terms_by_ωB97M-V_kJ_per_mol": -61.7}, "starts_in_the_search": 11391, "series": ["MF₃–NH₂, in which what changes is the element M", "ZrF₃–NH₂ with each etchant"], "structures_ang": {"the separate cluster": ["N 1.111 -0.563 -0.084", "Zr -0.658 0.401 0.059", "F -1.126 1.073 -1.712", "F -0.545 1.754 1.455", "F -2.010 -0.934 0.532", "H 1.375 -1.161 -0.870", "H 1.853 -0.569 0.619"], "the reactants' complex": ["F -1.022 1.161 1.109", "Zr 0.601 0.529 0.175", "F 1.326 1.593 -1.328", "F 1.937 -0.163 1.459", "N 1.345 2.486 1.223", "O -0.272 -1.531 0.752", "O 1.630 -1.040 -1.215", "O -1.021 0.236 -1.434", "O -2.742 -1.570 -0.348", "H 1.210 2.456 2.238", "H 0.849 3.315 0.881", "H 2.343 2.651 1.061", "H -1.213 -1.690 0.488", "H -0.187 -1.783 1.685", "H 1.863 -1.906 -0.842", "H 2.400 -0.744 -1.728", "H -1.762 -0.375 -1.193", "H -0.717 -0.033 -2.315", "H -3.067 -2.346 -0.833", "H -3.500 -1.247 0.166"], "saddle 1": ["F 0.051 -0.532 -1.858", "Zr -0.338 -0.412 0.075", "F -1.591 -1.894 0.373", "F 0.746 -0.370 1.730", "N 2.473 0.564 -0.486", "O -1.694 0.604 1.717", "O -2.382 0.364 -0.875", "O -0.108 1.847 -0.249", "O 1.119 -2.208 -0.119", "H 2.769 -0.414 -0.518", "H 3.021 1.006 0.256", "H 2.774 0.984 -1.369", "H -1.569 0.292 2.629", "H -2.651 0.619 1.556", "H -2.296 1.021 -1.586", "H -2.949 -0.340 -1.232", "H 0.851 2.012 -0.337", "H -0.437 2.437 0.451", "H 0.950 -2.840 -0.838", "H 1.262 -2.741 0.682"], "the products' complex": ["F 2.337 -2.530 0.433", "Zr 1.432 -0.772 0.350", "F -0.285 -1.290 1.211", "F 3.078 0.328 0.143", "N -1.871 -0.431 -1.862", "O 0.516 1.289 0.607", "O 2.049 -0.513 2.588", "O 0.839 -0.910 -1.559", "O -2.112 1.584 0.177", "H -2.136 -0.104 -2.797", "H -2.406 -1.277 -1.640", "H -2.078 0.307 -1.159", "H -0.459 1.446 0.473", "H 0.983 2.077 0.289", "H 2.988 -0.430 2.824", "H 1.646 -1.073 3.271", "H -0.840 -0.645 -1.831", "H 1.376 -0.902 -2.365", "H -2.392 2.472 -0.101", "H -2.664 1.373 0.949"]}, "run_times": ["search by a learned potential (OrbMol-v2) plus a model of solvation, 5 runs (13 to 20 atoms): 116 to 1,569 s each on 16 vCPUs (AMD EPYC, Intel Xeon).", "convergence of saddles, with the descents to their ends, by B3LYP-D4 in C-PCM water, in PySCF, 2 runs (20 atoms): 452 to 495 s each on 8 vCPUs (AMD EPYC).", "relaxation of the lowest candidates by B3LYP-D4 in C-PCM water, in PySCF, 2 runs (20 atoms): 279 to 292 s each on 8 vCPUs (AMD EPYC).", "vibrations by B3LYP-D4 in C-PCM water, in PySCF, 4 runs (20 atoms): 337 to 440 s each on 16 vCPUs (AMD EPYC, Intel Xeon).", "def2-TZVPD single points in PySCF, in four functionals in SMD water, and in ωB97M-V also in C-PCM and a vacuum, 9 runs (3 to 20 atoms): 14 to 528 s each on 4 vCPUs (AMD EPYC, Intel Xeon).", "search by a learned potential (OrbMol-v2) plus a model of solvation, 4 runs (3 to 7 atoms): 10 to 141 s each on 4 vCPUs (AMD EPYC).", "relaxation of the lowest candidates by B3LYP-D4 in C-PCM water, in PySCF, 5 runs (3 to 13 atoms): 17 to 107 s each on 4 vCPUs (AMD EPYC, Intel Xeon).", "vibrations by B3LYP-D4 in C-PCM water, in PySCF, 5 runs (3 to 13 atoms): 7 to 149 s each on 4 vCPUs (AMD EPYC, Intel Xeon)."]}